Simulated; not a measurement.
{"formula": "CuNbS3", "space_group": "Pnma", "property": "point defect", "of": {"defect": "S vacancy", "site": ["S", "4c", 0.4157, 0.25, 0.6748]}, "method": {"name": "HSE06 supercell at one k-point, with the atoms held where r²SCAN left them after a search in PBEsol, and corrected for its size", "program": "VASP 6.6.1, with our DFT code for the band gap and the permittivities, and pydefect 0.10.1 for the correction", "known_error": "Seven anion vacancies' levels were 0.5 eV from measured ones on average."}, "notes": ["The remaining notes are on the crystal's structure and ground state.", "r²SCAN puts Cu's and Ag's filled d levels too high, so such a compound's gap is typically 0.6 to 1.1 eV too narrow, and can close."], "caution": "Some of these results are doubtful; see the notes after them.", "values": {"host_band_gap_eV": 1.01, "stable_charges": [2, 1, 0], "further_charges_may_be_stable": true, "transition_levels": [{"charges": "+2/+1", "above_valence_band_eV": 0.75, "below_conduction_band_eV": 0.27}, {"charges": "+1/0", "above_valence_band_eV": null, "below_conduction_band_eV": null}]}, "structure": {"cell": {"a": 9.542, "b": 3.512, "c": 11.926}, "sites": [["Cu", "4c", 0.2287, 0.25, 0.2132], ["Nb", "4c", 0.3944, 0.25, 0.8657], ["S", "4c", 0.277, 0.25, 0.3988], ["S", "4c", 0.4182, 0.25, 0.0986], ["S", "4c", 0.4157, 0.25, 0.6748]], "relaxed_in": "r²SCAN", "starting_structure": "a calculated one from the Open Quantum Materials Database"}, "ground_state": {"method": "r²SCAN", "program": "our DFT code", "energy_above_hull_meV_per_atom": 0, "magnetic_order": "none"}, "notes_on_the_results": {"notes": ["Charges from +2 to 0 were calculated, in a supercell of 60 atoms whose images lie 9.5 Å apart. There, at one mean-value k-point, away from Γ, VASP relaxed seven defect structures with PBEsol, and then, with r²SCAN, the best at each charge that the defect held. A relaxation stops, often at its first step in the second functional, once it is predicted to gain under 4 meV more in the first or 8 meV in the second, and that gain is counted. One that runs out of steps may have up to 50 meV left. The size correction (after Kumagai and Oba) uses a static permittivity of 9 to 55 by axis, from our DFT code's perturbation theory with r²SCAN. That functional gives this crystal a direct gap of only 0.54 eV, so the permittivity is a rough one, from a coarse k-mesh that avoids the points of high symmetry. Of three sites it is on the one that is lowest at a charge of +2, by 0.60 and 0.76 eV in PBEsol. Its other charges were started only there, and on another site its levels may differ.", "VASP then ran HSE06 on two of the defect's structures and on the perfect cell, with the atoms held. Those are the states that were stable in r²SCAN or might become so, and the hybrid hasn't tested any other charge. The valence-band top is the perfect cell's highest level, moved by r²SCAN's step from its k-point to the true top, and the gap of 1.0 eV is HSE06's by our DFT code.", "As the Fermi level rises through the gap, the defect's charge goes from +2 to +1, then 0. (+2/+1) lies 0.75 eV above the valence-band top and 0.27 eV below the conduction-band bottom. (+1/0) isn't settled: at a charge of 0, a further electron may well be held like the one before it, but this method can't show by how much. It isn't known whether the defect can turn negative.", "Counting from the valence-band top, the study from r²SCAN's energies, in the same gap, has (+2/+1) shallow, about 0.23 eV from the conduction-band bottom by a hydrogen-like model; (+1/0) shallow, about 0.057 eV from the conduction-band bottom by a hydrogen-like model.", "At a charge of +2, its 2 nearest Cu (at first 2.28 Å away) move about 0.5 Å outwards, and its nearest Nb (at first 2.29 Å away) moves about 0.75 Å outwards. At a charge of +1, with one unpaired electron and 61% of the atoms' spin on two Nb, its 2 nearest Cu (at first 2.28 Å away) move about 0.55 Å outwards, and its nearest Nb (at first 2.29 Å away) moves about 0.75 Å outwards.", "At a charge of +1, HSE06 leaves a force of 0.8 eV/Å, net of any in the perfect cell, on an atom, so that state might gain up to some tenths of an eV by relaxing."]}, "run_times": {"this_property": ["Our DFT code, r²SCAN single point (20 atoms, 24 k-points): 18 s on 4 vCPUs (Intel Xeon).", "Our DFT code, HSE06 single point with band energies (20 atoms, 48 k-points, bands at 3 k-points): 2.5 min on 32 vCPUs (Intel Xeon).", "Our DFT code, r²SCAN single point with band energies (20 atoms, 48 k-points, bands at 4 k-points): 21 s on 4 vCPUs (Intel Xeon).", "Our DFT code, r²SCAN DFPT permittivity and Born charges with their ground state (20 atoms, 24 k-points): 5.8 min on 16 vCPUs (Intel Xeon).", "Our DFT code, r²SCAN DFPT Γ-point phonons with their ground state (20 atoms, 24 k-points): 45 min on 16 vCPUs (Intel Xeon).", "pydefect, finite-size charge corrections, 8 runs: 2 to 4 s each on 4 vCPUs (Intel Xeon), summing to 20 s.", "Its runs, timed or not, include those on the perfect crystal, and the semilocal search for the defect's structures."]}}